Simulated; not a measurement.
{"material": "amorphous SiO₂/largely crystalline HfO₂ with an oxide layer of 75% Tl and 25% Al", "family": "dipole layers between amorphous silica and largely crystalline hafnia", "design": {"dopant": "Al", "codopant": "Tl", "share": 75}, "added_cations_1e14_per_cm2": {"Al": 1.81, "Tl": 5.44}, "method": "Learned potentials made this structure. NEP89 quenched the two films, and PET-MAD relaxed them, and then, with every mass set to 25 u, melted the middle of the stack at 5000 K, held it at 3200 K for 4.5 ps, cooled it to 1400 K in 9 ps and then to 100 K, and relaxed it. r²SCAN at 500 eV (PAW, Γ point, dipole correction) then relaxed it for up to 12 steps, towards 0.12 eV/Å. Atoms tagged 0 stayed where the potentials put them, and those tagged 2 moved as one body. The undoped stacks' and crystalline oxides' values were calculated beforehand in the DFT code, with the same PAW files. A threshold shift is the vacuum step of a blank, which is the same stack with a layer of HfO₂, less this stack's.", "check_against_measurements": "This method missed its check: for six elements, differences between mean shifts were 0.32 V off, where 0.25 was allowed and predicting no change gives 0.44. That supports a large change's direction, and not its size. The other quantities are unchecked. Measured with Al alone, in other stacks: +40 mV for each 10¹⁴/cm² (Suarez-Segovia et al., IEEE Electron Device Letters), and +0.12 V for 0.56 nm of its oxide (Zheng et al., IEEE Transactions on Electron Devices, 2022). No measured shift was compared for Tl.", "limits": "There is no silicon channel, gate metal or fixed charge, and the layer was put at the interface by hand. The potentials have no explicit long-range electrostatics. PET-MAD's energies favour large dipoles more than r²SCAN's do, so it probably exaggerates differences between layers. The slab's free faces can set its gap. The melt's height is fixed by an assumed volume for each oxide, which the added thickness mostly repeats.", "note": "This is one small glass. Its step scatters from glass to glass by 0.6 to 1.2 V, depending on the layer, so only the mean of many is a prediction. A state's shares are as the DFT code divides it among the atoms, and another division would give other shares.", "zero_of_the_shifts": "The blank only adds HfO₂ to HfO₂, which should shift nothing, yet its vacuum step lies 0.26 ± 0.05 V from that of the stack with no layer, for an unknown cause. So the zero of these shifts is unsure by about that much, and those from the blank were mostly more negative than the measured ones.", "threshold_shift_of_all_cells_V": {"mean": -1.077, "standard_error": 0.091, "cells": 123, "mean_from_the_stack_with_no_layer": -0.815}, "r2SCAN": {"vacuum_step_hafnia_less_silica_eV": -1.267, "slab_gap_eV": 3.506, "highest_filled_state_shares": {"Si": 0.03, "O": 0.7, "Hf": 0.01, "Tl": 0.26, "Al": 0.0}, "lowest_empty_state_shares": {"Si": 0.01, "O": 0.37, "Hf": 0.18, "Tl": 0.45, "Al": 0.0}, "threshold_shift_V": -0.598, "largest_force_left_eV_per_angstrom": 0.119, "dopants": {"Al": {"effective_coordination_number": 4.78, "oxygen_bond_angstrom": 1.861, "share_of_its_oxygens_on_Si": 0.22, "share_of_its_oxygens_on_Hf": 0.67}, "Tl": {"effective_coordination_number": 2.47, "oxygen_bond_angstrom": 2.465, "share_of_its_oxygens_on_Si": 0.56, "share_of_its_oxygens_on_Hf": 0.56}}, "Si_O_Si_bridges": 43, "oxygens_on_one_Si": 10, "O_O_bonds": 0}, "structure_from_the_learned_potentials": {"cell_angstrom": [10.5, 10.5, 29.0], "elements": "Si O O O O Si O Si O O O O O O O O Si O O O O Si Si O Si Si Si Si O O O O O O O O O Si O O O Si Si O O O Si O Si Si Si Si O O Si O O O O O O O Si Si O O Si Si O Si O O O O O O O Hf O O O O O O Hf Hf Hf Hf Hf Hf Hf O O Hf Hf Hf Hf Hf Hf Hf Hf Hf Hf O O O O O Hf O O O Hf O O Hf O O O O O O O O O O O O O Hf O O Hf O O O O O Hf O O O O O Tl O Tl Tl O Tl Tl O Al O Tl O Al O", "tags": "00000110011001011111111110001000100000011011111001110100100101001111111022111212111212111222212111111221221221112122111222122212221122221112211211111111111111", "positions_angstrom": [[9.438, 1.567, 7.364], [3.667, 6.087, 7.524], [10.252, 8.343, 5.744], [7.912, 2.169, 7.517], [0.241, 3.894, 8.645], [1.229, 7.174, 11.018], [2.011, 2.075, 16.574], [0.986, 3.529, 7.272], [6.335, 0.138, 7.278], [7.076, 5.593, 11.476], [4.432, 10.066, 10.918], [3.45, 8.221, 9.047], [4.907, 9.695, 5.387], [1.36, 1.99, 11.119], [9.073, 8.654, 8.243], [2.766, 2.118, 13.776], [0.326, 5.254, 13.412], [6.562, 0.956, 11.478], [1.265, 5.849, 10.056], [0.384, 1.25, 13.378], [2.56, 8.031, 11.227], [6.431, 6.896, 10.682], [7.251, 1.682, 12.735], [1.057, 6.493, 12.506], [10.377, 5.095, 9.609], [6.342, 1.71, 7.634], [2.511, 9.424, 8.457], [1.383, 8.343, 5.947], [8.432, 0.625, 13.154], [2.467, 2.821, 7.394], [5.47, 8.047, 7.327], [5.261, 2.635, 6.818], [7.832, 3.165, 12.284], [9.355, 0.16, 6.583], [1.267, 4.969, 6.598], [10.402, 2.577, 6.508], [9.43, 6.233, 8.984], [3.481, 10.419, 5.798], [10.253, 1.352, 8.758], [1.745, 10.34, 9.54], [5.528, 6.466, 9.381], [2.72, 5.62, 6.277], [3.611, 9.07, 16.391], [9.498, 4.478, 10.805], [5.734, 1.579, 9.156], [5.336, 7.693, 11.584], [1.499, 2.282, 12.788], [7.583, 8.795, 5.998], [6.082, 9.27, 6.463], [5.167, 1.097, 10.651], [4.013, 8.715, 11.73], [9.156, 7.723, 9.534], [2.229, 6.995, 5.513], [10.074, 0.14, 11.116], [9.071, 9.065, 6.654], [2.196, 9.582, 5.228], [5.604, 0.7, 19.285], [1.453, 8.596, 7.553], [3.56, 4.339, 5.61], [7.723, 7.806, 10.3], [3.37, 10.364, 7.439], [10.419, 8.007, 10.537], [4.518, 7.212, 8.336], [3.714, 2.834, 6.297], [6.336, 1.91, 14.013], [9.194, 5.294, 13.184], [9.908, 0.077, 12.75], [8.347, 4.628, 11.928], [3.538, 10.394, 15.538], [0.614, 0.888, 10.115], [4.158, 2.174, 11.173], [3.457, 1.497, 5.368], [0.189, 9.897, 21.745], [3.693, 2.123, 21.953], [4.817, 2.141, 16.329], [3.682, 6.66, 18.246], [0.09, 8.8, 18.098], [7.192, 0.65, 23.334], [5.372, 3.518, 20.119], [7.188, 9.896, 21.747], [5.03, 8.28, 16.477], [5.389, 8.745, 19.934], [1.878, 3.537, 20.046], [5.44, 7.057, 23.765], [5.082, 2.457, 18.3], [3.691, 0.649, 23.333], [9.084, 2.186, 18.622], [7.331, 10.142, 19.457], [5.636, 7.407, 18.317], [1.94, 8.488, 22.23], [8.941, 3.241, 22.249], [8.938, 4.615, 23.719], [1.941, 1.8, 23.769], [8.955, 7.361, 18.45], [5.44, 8.487, 22.229], [0.082, 10.038, 19.684], [2.442, 7.169, 14.176], [3.817, 10.202, 19.666], [7.167, 4.762, 19.603], [3.647, 5.056, 19.671], [1.836, 7.542, 18.369], [7.189, 5.907, 23.344], [3.69, 5.908, 23.344], [3.217, 9.301, 17.975], [8.939, 7.056, 23.765], [5.439, 9.862, 23.696], [3.256, 1.448, 18.977], [1.938, 4.615, 23.718], [5.441, 3.239, 22.25], [0.129, 3.514, 18.109], [8.925, 5.975, 19.873], [3.824, 5.96, 14.205], [0.19, 5.906, 23.343], [8.006, 0.695, 17.818], [3.688, 4.647, 21.764], [0.191, 0.65, 23.333], [8.929, 0.777, 20.119], [7.321, 8.644, 18.101], [10.263, 9.176, 13.429], [0.189, 4.648, 21.763], [5.44, 4.615, 23.718], [7.19, 4.649, 21.763], [1.926, 8.962, 20.055], [0.19, 2.126, 21.954], [8.943, 9.86, 23.698], [1.939, 7.056, 23.763], [0.551, 1.178, 18.723], [3.69, 7.371, 21.948], [0.189, 7.37, 21.946], [8.94, 8.486, 22.23], [0.206, 6.312, 18.02], [8.943, 3.509, 20.148], [1.942, 3.239, 22.25], [8.941, 1.799, 23.771], [7.19, 7.37, 21.947], [7.192, 2.125, 21.955], [7.246, 6.147, 17.96], [5.519, 5.992, 19.823], [0.225, 4.866, 19.605], [5.443, 1.8, 23.772], [1.941, 9.862, 23.698], [7.143, 3.236, 18.233], [8.944, 8.688, 20.076], [3.685, 9.896, 21.745], [0.216, 0.649, 15.978], [0.799, 5.917, 14.789], [9.4, 7.994, 15.191], [3.894, 4.362, 11.259], [1.868, 6.151, 19.895], [6.717, 0.05, 15.575], [5.982, 3.933, 15.102], [2.375, 8.002, 16.053], [3.295, 1.653, 15.452], [0.956, 3.842, 12.954], [5.935, 7.149, 14.285], [3.672, 8.649, 13.313], [1.856, 2.512, 18.327], [3.592, 3.836, 18.129]]}, "structure_after_r2SCAN": {"cell_angstrom": [10.5, 10.5, 29.0], "elements": "Si O O O O Si O Si O O O O O O O O Si O O O O Si Si O Si Si Si Si O O O O O O O O O Si O O O Si Si O O O Si O Si Si Si Si O O Si O O O O O O O Si Si O O Si Si O Si O O O O O O O Hf O O O O O O Hf Hf Hf Hf Hf Hf Hf O O Hf Hf Hf Hf Hf Hf Hf Hf Hf Hf O O O O O Hf O O O Hf O O Hf O O O O O O O O O O O O O Hf O O Hf O O O O O Hf O O O O O Tl O Tl Tl O Tl Tl O Al O Tl O Al O", "tags": "00000110011001011111111110001000100000011011111001110100100101001111111022111212111212111222212111111221221221112122111222122212221122221112211211111111111111", "positions_angstrom": [[9.438, 1.567, 7.364], [3.667, 6.087, 7.524], [10.252, 8.343, 5.744], [7.912, 2.169, 7.517], [0.241, 3.894, 8.645], [1.181, 7.182, 11.019], [1.372, 2.705, 16.382], [0.986, 3.529, 7.272], [6.335, 0.138, 7.278], [6.943, 5.608, 11.455], [4.371, 10.118, 10.916], [3.45, 8.221, 9.047], [4.907, 9.695, 5.387], [1.229, 2.128, 11.045], [9.073, 8.654, 8.243], [2.597, 2.602, 13.607], [0.114, 5.411, 13.416], [6.402, 1.07, 11.606], [1.22, 5.812, 10.129], [0.383, 1.289, 13.324], [2.507, 8.047, 11.188], [6.355, 6.942, 10.701], [7.213, 1.765, 12.802], [0.982, 6.566, 12.528], [10.34, 5.075, 9.625], [6.342, 1.71, 7.634], [2.511, 9.424, 8.457], [1.383, 8.343, 5.947], [8.415, 0.688, 13.1], [2.467, 2.821, 7.394], [5.47, 8.047, 7.327], [5.261, 2.635, 6.818], [7.763, 3.238, 12.32], [9.355, 0.16, 6.583], [1.267, 4.969, 6.598], [10.402, 2.577, 6.508], [9.43, 6.233, 8.984], [3.481, 10.419, 5.798], [10.253, 1.352, 8.758], [1.754, 10.366, 9.539], [5.482, 6.475, 9.407], [2.72, 5.62, 6.277], [2.889, 9.673, 16.27], [9.369, 4.477, 10.762], [5.779, 1.564, 9.173], [5.27, 7.761, 11.603], [1.281, 2.479, 12.68], [7.583, 8.795, 5.998], [6.082, 9.27, 6.463], [5.098, 1.15, 10.636], [3.926, 8.771, 11.726], [9.118, 7.715, 9.529], [2.229, 6.995, 5.513], [10.082, 0.15, 11.094], [9.071, 9.065, 6.654], [2.196, 9.582, 5.228], [4.839, 1.391, 19.182], [1.453, 8.596, 7.553], [3.56, 4.339, 5.61], [7.677, 7.803, 10.29], [3.37, 10.364, 7.439], [10.371, 8.01, 10.538], [4.518, 7.212, 8.336], [3.714, 2.834, 6.297], [6.395, 2.03, 14.147], [9.007, 5.519, 13.096], [9.893, 0.116, 12.716], [8.238, 4.696, 11.893], [2.775, 10.96, 15.38], [0.606, 0.912, 10.092], [4.046, 2.248, 11.013], [3.457, 1.497, 5.368], [-0.59, 10.632, 21.602], [2.914, 2.858, 21.81], [4.223, 2.72, 16.227], [2.928, 7.321, 18.143], [-0.667, 9.482, 17.963], [6.413, 1.386, 23.191], [4.6, 4.223, 19.967], [6.408, 10.632, 21.604], [4.327, 8.934, 16.387], [4.615, 9.447, 19.814], [1.113, 4.238, 19.907], [4.66, 7.793, 23.622], [4.325, 3.118, 18.178], [2.912, 1.384, 23.189], [8.335, 2.876, 18.463], [6.568, 10.849, 19.334], [4.874, 8.086, 18.23], [1.161, 9.223, 22.086], [8.162, 3.976, 22.106], [8.159, 5.35, 23.575], [1.162, 2.536, 23.626], [8.199, 8.05, 18.336], [4.661, 9.223, 22.086], [-0.674, 10.743, 19.536], [2.12, 7.415, 14.276], [3.047, 10.885, 19.53], [6.407, 5.46, 19.456], [2.877, 5.725, 19.523], [1.088, 8.216, 18.254], [6.41, 6.642, 23.201], [2.91, 6.643, 23.2], [2.464, 9.96, 17.837], [8.16, 7.792, 23.621], [4.66, 10.597, 23.553], [2.492, 2.121, 18.84], [1.159, 5.35, 23.575], [4.662, 3.975, 22.107], [-0.6, 4.196, 17.943], [8.161, 6.682, 19.75], [3.499, 6.288, 14.686], [-0.59, 6.642, 23.199], [7.239, 1.374, 17.661], [2.909, 5.383, 21.621], [-0.588, 1.386, 23.189], [8.169, 1.498, 19.959], [6.558, 9.323, 18.015], [10.232, 9.214, 13.397], [-0.59, 5.384, 21.62], [4.661, 5.351, 23.575], [6.411, 5.384, 21.62], [1.16, 9.674, 19.914], [-0.589, 2.861, 21.811], [8.164, 10.595, 23.554], [1.16, 7.792, 23.62], [-0.197, 1.862, 18.542], [2.911, 8.106, 21.804], [-0.59, 8.106, 21.803], [8.161, 9.222, 22.086], [-0.553, 6.991, 17.891], [8.188, 4.214, 19.982], [1.163, 3.975, 22.106], [8.162, 2.535, 23.628], [6.411, 8.105, 21.803], [6.413, 2.86, 21.812], [6.489, 6.834, 17.828], [4.761, 6.679, 19.711], [-0.534, 5.549, 19.455], [4.664, 2.535, 23.628], [1.162, 10.597, 23.554], [6.384, 3.929, 18.09], [8.19, 9.41, 19.94], [2.906, 10.631, 21.601], [-0.357, 1.161, 15.89], [0.513, 6.089, 14.804], [9.129, 8.153, 15.088], [3.99, 4.305, 11.827], [1.099, 6.842, 19.773], [6.566, 0.08, 15.509], [5.833, 4.14, 15.066], [1.706, 8.539, 15.952], [2.739, 2.227, 15.371], [0.567, 3.952, 12.911], [5.574, 7.448, 14.459], [3.509, 8.744, 13.299], [1.14, 3.215, 18.126], [2.795, 4.478, 17.986]]}, "run_times": ["melt and quench of 2 cells with the learned potential PET-MAD, 64 runs (158 atoms): 2,006 to 5,754 s each on 4 vCPUs (AMD EPYC, Intel Xeon).", "r²SCAN relaxation, 123 runs (158 atoms): 98 to 1,261 s each on 16 vCPUs (AMD EPYC, Intel Xeon).", "HSE06 single point, 4 runs (158 atoms): 378 to 661 s each on 16 vCPUs (AMD EPYC, Intel Xeon)."]}